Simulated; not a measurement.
{"formula": "Y7Zn3", "space_group": "Amm2", "property": "magnetic moments under pressure", "method": {"name": "r²SCAN, from cells of slightly less and more volume with the shape and atoms relaxed, at 0 K", "program": "dft", "known_error": "In our tests of r²SCAN on three strongly magnetic metals, the net moment's fall with pressure was within 12% of the measured one in two of them, but three times too small in YFe₂, and in 29 crystals whose d ln m/d ln V was 1 or more, another meta-GGA found no magnetic order in half, and typically differed by a factor of two in the rest."}, "caution": "The crystal's structure or ground state is in some doubt; see the notes after the results.", "values": {"log_moment_slope_with_log_volume": 1.49, "hydrostatic_bulk_modulus_GPa": 47.4}, "structure": {"cell": {"a": 5.228, "b": 3.652, "c": 27.975}, "sites": [["Y", "2a", 0, 0, 0], ["Y", "2a", 0, 0, 0.1715], ["Y", "2a", 0, 0, 0.3836], ["Y", "2a", 0, 0, 0.785], ["Y", "2b", 0.5, 0, 0.0811], ["Y", "2b", 0.5, 0, 0.2592], ["Y", "2b", 0.5, 0, 0.4615], ["Zn", "2a", 0, 0, 0.5842], ["Zn", "2b", 0.5, 0, 0.6725], ["Zn", "2b", 0.5, 0, 0.8544]], "relaxed_in": "r²SCAN", "starting_structure": "a calculated one from the Alexandria database"}, "ground_state": {"method": "r²SCAN", "program": "dft", "energy_above_hull_meV_per_atom": 117, "magnetic_order": "antiferromagnetic", "kind_of_order_is_decided_in_this_method": false}, "notes_on_the_results": {"notes": ["With 2% less and more volume (steps of 0.02 in ln V), and the shape and atoms relaxed, in the same magnetic order, the pressure changes by +0.98 and −0.92 GPa, which is a bulk modulus of 47.4 GPa. Each 1% of volume changes a by 0.35%, b by 0.30% and c by 0.35%.", "The integral of the spin density's size, which is 0.13 μB per atom, changes by −3.05% when squeezed and by +2.90% when stretched, so d ln m/d ln V is 1.49.", "The remaining notes are on the crystal's structure and ground state.", "The magnetic order is undecided, since the lowest states are too close to rank with confidence. DFT often gives a metal weak moments that the real one lacks, so this one's may not be real."]}, "run_times": {"this_property": ["r²SCAN relaxation in a fixed cell, 8 runs (20 atoms, 192 k-points, spin-polarised): from 6.1 min (3 steps) to 16 min (4 steps) on 16 vCPUs (Intel Xeon), summing to 79 min."]}}